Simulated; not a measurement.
{"formula": "BaIn2Te2S2", "space_group": "Cccm", "property": "effective masses", "method": {"name": "r²SCAN+rVV10 without spin–orbit coupling or phonons, as the bare bands' conductivity masses, averaged over each edge's carriers at 300 K", "program": "The DFT code and BoltzTraP2 26.3.1", "known_error": "In our tests against HSE06 with spin–orbit coupling, r²SCAN's mean masses were 8% off for the electrons of 12 semiconductors and 13% off for the holes of nine, which were mostly too light."}, "notes": ["A carrier's mass is the harmonic mean over directions.", "The distance to the next band is the least at one k-point, among the states within 0.1 eV of the edge.", "Spin–orbit coupling on its heavy atoms can change the masses markedly.", "Coordinates of k are in the reciprocal axes of the conventional cell.", "The remaining notes are on the crystal's structure and ground state.", "The gap in r²SCAN+rVV10 is typically 20 to 30% too narrow, by our tests."], "structure": {"cell": {"a": 6.949, "b": 11.673, "c": 11.505}, "sites": [["Ba", "4a", 0, 0, 0.25], ["In", "8l", 0.015, 0.2716, 0], ["Te", "8k", 0.25, 0.25, 0.3182], ["S", "8l", 0.216, 0.0892, 0]], "relaxed_in": "r²SCAN+rVV10", "starting_structure": "a calculated one, made by putting other elements into a structure from the Materials Project or the Crystallography Open Database and relaxing it with the learned potential PET-OMat"}, "values": {"electron_mass_mₑ": 0.47, "electron_masses_by_direction_mₑ": {"along a": 0.27, "along c": 0.54, "along b": 1.2}, "electron_density_of_states_mass_mₑ": 0.86, "effective_density_of_conduction_states_at_300_K_per_cm3": 2e+19, "conduction_bottom_at": "near k = (0.55, 0, 0)", "distance_to_the_next_conduction_band_eV": 0.48, "hole_mass_mₑ": 0.91, "hole_masses_by_direction_mₑ": {"along c": 0.4, "along a": 1.6, "along b": 6.2}, "hole_density_of_states_mass_mₑ": 1.8, "effective_density_of_valence_states_at_300_K_per_cm3": 5.9e+19, "valence_top_at": "Γ", "distance_to_the_next_valence_band_eV": 0.13}, "ground_state": {"method": "r²SCAN+rVV10", "program": "dft", "energy_above_hull_meV_per_atom": 46, "magnetic_order": "none"}, "run_times": {"this_property": ["r²SCAN+rVV10 single point with band energies, 6 runs (14 atoms, 24 k-points): from 8 s (bands at 26 k-points) to 73 s (bands at 320 k-points) on 16 vCPUs, summing to 3.9 min.", "r²SCAN+rVV10 single point with band energies (14 atoms, 24 k-points, bands at 1 k-point): 19 s on 4 vCPUs (AMD EPYC).", "BoltzTraP2, band interpolation and Boltzmann transport (14 atoms, 6 bands, 653 irreducible k-points): 14 s on 4 vCPUs (AMD EPYC).", "Together these used 65 vCPU-minutes."]}}